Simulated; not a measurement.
{"formula": "V3Mo7", "space_group": "C2/m", "property": "electric field gradients and quadrupole couplings", "method": {"name": "r²SCAN", "program": "dft", "known_error": "In our tests on 74 crystals, 83 quadrupole couplings of various elements lay typically 10% from the measured ones, and within 25% four times in five, though small ones can be far off."}, "notes": ["The gradients are for atoms at rest. Vzz is the tensor's principal value of largest size. A coupling is the size of eQVzz/h, for the isotope's tabulated quadrupole moment Q (Stone, IAEA, INDC(NDS)-0833, 2021). A site's number counts its element's sites in the structure's order."], "caution": "Some of these results are doubtful; see the notes after them.", "values": {"sites": {"V1": {"Vzz_1e21_V_per_m2": -0.37, "asymmetry": 0.01, "Vzz_axis": "at 49° to its shortest bond (to Mo)", "isotope": "51V", "quadrupole_coupling_size_MHz": 0.461, "highest_NQR_line_MHz": 0.099}, "V2": {"Vzz_1e21_V_per_m2": -0.11, "asymmetry": 0.02, "Vzz_axis": "at 50° to its shortest bond (to Mo)", "isotope": "51V", "quadrupole_coupling_size_MHz": 0.138, "highest_NQR_line_MHz": 0.029}, "Mo1": {"Vzz_1e21_V_per_m2": null}, "Mo2": {"Vzz_1e21_V_per_m2": null}, "Mo3": {"Vzz_1e21_V_per_m2": 0.29, "asymmetry": 0.12, "isotope": "95Mo", "quadrupole_coupling_size_MHz": 0.154, "highest_NQR_line_MHz": 0.046}, "Mo4": {"Vzz_1e21_V_per_m2": 0.53, "asymmetry": 0.21, "isotope": "95Mo", "quadrupole_coupling_size_MHz": 0.283, "highest_NQR_line_MHz": 0.084}}}, "structure": {"cell": {"a": 13.147, "b": 4.382, "c": 5.362, "beta": 105.79}, "sites": [["V", "2a", 0, 0, 0], ["V", "4i", 0.1996, 0, 0.8047], ["Mo", "2c", 0, 0, 0.5], ["Mo", "4i", 0.1999, 0, 0.2971], ["Mo", "4i", 0.3989, 0, 0.0988], ["Mo", "4i", 0.399, 0, 0.6011]], "relaxed_in": "r²SCAN", "starting_structure": "a calculated one from the Alexandria database"}, "ground_state": {"method": "r²SCAN", "program": "dft", "energy_above_hull_meV_per_atom": 7, "magnetic_order": "none"}, "notes_on_the_results": {"notes": ["In 10²¹ V/m², Vzz comes out as +0.33 (asymmetry 0.34) at Mo1 and −0.06 (asymmetry 0.90) at Mo2. That isn't given as a value, since it changes much with the k-points.", "At V1, a coarser mesh of k-points changes the gradient by 13%.", "At V2, a coarser mesh of k-points changes the gradient by 29%.", "By Löwdin's projections, V1's d orbitals hold 3.87 electrons, and dxy + dx²−y² − (dxz + dyz)/2 − dz² is +0.02, with z along the axis of Vzz; V2's d orbitals hold 3.87 electrons, and dxy + dx²−y² − (dxz + dyz)/2 − dz² is 0.00, with z along the axis of Vzz. These counts move charge from anions to cations, so they compare only between sites with like neighbours, and to about 0.03 electron. A positive imbalance makes Vzz more positive, but uneven p orbitals, which aren't counted, often outweigh it.", "At Mo3 and Mo4, a coarser mesh of k-points may change the gradient by up to a quarter, or by 0.04 × 10²¹ V/m² where it is small.", "Where the asymmetry is near 1, Vzz's sign and axis say little."]}, "run_times": {"this_property": ["r²SCAN single point with electric field gradients, 2 runs (10 atoms): 22 s (1,500 k-points) and 36 s (3,087 k-points) on 16 vCPUs (AMD EPYC).", "r²SCAN single point (10 atoms, 588 k-points): 18 s on 16 vCPUs (AMD EPYC).", "Together these used 20 vCPU-minutes."]}}